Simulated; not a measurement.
{"step": "Ru(acac)2(CO)2* → Ru(acac)2(CO)* + CO*", "covered_by": "Al*, 21 in the cell, or 13.2 a nm²", "abbreviations": {"acac": "acetylacetonate, C5H7O2"}, "face": "Ru(0001)", "about": "Part of a network of reactions for the thermal atomic layer deposition of Ru on itself. The slab was cut from the crystal at rev-vdW-DF2's lattice (a = 2.711, c = 4.276 Å), and is 6.4 Å thick, with its lowest 50% of atoms held. In rev-vdW-DF2's tests of this slab with Cl, CO and an adatom, a finer k-mesh than the energies' moved an energy of adsorption by up to 0.01 eV (0.5%), a wider cell (where the site was the same) by 0.01 eV (0.6%), and more held layers by 0.07 eV (3.3%), where the percentages are of those energies' mean size.", "method": "Plane-wave PAW DFT in our DFT code. rev-vdW-DF2 made the structures and vibrations, from starts that learned potentials proposed, and r²SCAN+rVV10, optB88-vdW and RPBE are single points on those structures. optB88-vdW is close kin to rev-vdW-DF2, so their agreement shows little. RPBE has no dispersion, so it binds large fragments too weakly, to the slab and to each other. A star marks what is adsorbed. Energies are electronic, with no zero-point energy unless they say so. PET-MAD ran with D3 dispersion. The slab is Ru100, with its lowest 50 atoms held, in a cell of 1.59 nm² by 30 Å, with a dipole correction. Its k-mesh is 2×2 shifted for structures and 3×3 shifted for energies, which are extrapolated from a Gaussian smearing of 0.2 eV. Each energy had a search for lower electronic states. rev-vdW-DF2's also tested for a magnet, and the other methods have spin only where it found one. In a bond or a structure the slab's atoms are marked (s) and the layer's (l), and z is from the slab's highest atom under the layer alone. Atoms count as bonded within 1.22 times the sum of their covalent radii plus 0.1 Å, and hollows of different stacking aren't told apart. Wavenumbers are with the slab held still, so by the reduced mass the stretch of a bond to one of its atoms is too low, by up to about half where that atom is much the lighter. The layer is held still too, so the stretch of a heavy atom's bond to one of its light atoms can be several times too low. The layer serves as the surface. Its atoms stay near their places in the lowest arrangement found in which all touch the slab, and none of the slab's moves by over about 1.8 Å. Each energy is taken against that layer alone. Whatever the equation names is added to the whole layer. Whether such a layer would form, or last at a process's temperature, isn't tested here. Each reactant and product is at its lowest found, in a cell of its own with the whole layer. But Ru(acac)2(CO)2* was sought by landing the free molecule, so a lower form may lie behind a barrier. A path may pass through such a form, and the values still count from the given one.", "the_layer_alone_in_rev-vdW-DF2": {"copies_by_their_bonds": {"Al to 3 Ru": 21}, "contacts_of_bonding_length_between_copies": {"Al–Al": 51}}, "search": "The learned potential PET-MAD began 36 scans and 80 guesses with the bonds half made, and refined the lowest. Another search began from a low pose of Ru(acac)2(CO)2* that DFT had relaxed. DFT tried only the lowest few paths, and a lower one may exist. Moves between sites are taken to be faster than the step.", "known_errors": ["Against 15 barriers of small molecules on Ru, Rh, Ir and NiAl, derived from measurements (three are those of functionals that match molecular beams, one of them RPBE), the mean absolute error was 0.41 eV (46% of the mean size) in rev-vdW-DF2, 0.50 (55%) in r²SCAN+rVV10, 0.35 (39%) in optB88-vdW and 0.16 (18%) in RPBE. On average rev-vdW-DF2 put the 7 from the gas 0.56 eV (77%) too low, the 5 splittings on the surface 0.29 eV (31%) too low and the 3 recombinations 0.28 eV (22%) too high. In rev-vdW-DF2, 29 differences between them of over 0.2 eV (0.87 on average) were 58% off, and 86% had the right sign. So rev-vdW-DF2 missed our pass mark (0.2 eV and 25%, with differences under 50% off and 85% right in sign). RPBE met it. Trends between faces are barely tested. No measured case had a halogen, a precursor or a large ligand, or was on Mo or a silicide.", "In all 26 whole reactions that were checked against tabulated enthalpies (of metal halides, carbonyls and RuO₄), all four methods put the way from the gaseous precursor to the film too far uphill, by a mean 1.6 to 1.9 eV a molecule (47% to 57% of the mean size). Their spread doesn't show this error, and how it's shared among the steps is unknown.", "That check is of clean faces. Among spectators only two values were checked, water's binding among O on Ru and CO's barrier to burning among O on Rh (with 0.44 of a layer, against the measured 0.5), and the mean absolute error was 0.18 eV (20% of the mean size) in rev-vdW-DF2, 0.33 (37%) in r²SCAN+rVV10, 0.18 (21%) in optB88-vdW and 0.27 (30%) in RPBE. These are too few for a pass.", "A lower arrangement may exist. A fragment that is no step's reactant has seldom had such a start.", "Of 161 random states and tops on covered faces, a search twice as long from another seed found one lower by over 0.1 eV for 29 (18%), by 1.12 eV at most, and only a higher one for 25. It found one for 1 of the 2 that had none.", "In 14 random cases with no spin in the narrower cells, VASP's r²SCAN+rVV10 gave the saddles' heights over their two ends within 0.008 eV of this program's on average (1.0% of their mean size), and 0.04 eV at worst."], "outcome": "The top is a saddle that was converged on DFT's forces, with a negative curvature along its mode. DFT relaxations from its two sides gave the structures before and after it. Those could stop at 0.05 eV/Å, so either may be a shelf and no true minimum.", "top_above_the_reactants_eV": {"covered": {"rev-vdW-DF2": 1.56, "r²SCAN+rVV10": 1.82, "optB88-vdW": 1.5, "RPBE": 1.41, "range": "0.41 eV, 26% of their mean size (0.32 eV without RPBE)"}, "clean": {"rev-vdW-DF2": 0.1, "r²SCAN+rVV10": 0.24, "optB88-vdW": 0.02, "RPBE": 0.04}}, "top_above_the_free_molecule_eV": {"covered": {"rev-vdW-DF2": -1.88, "r²SCAN+rVV10": -2.36, "optB88-vdW": -2.19, "RPBE": 1.38, "range": "3.74 eV, 192% of their mean size (0.48 eV without RPBE)", "signs": "differ, but only by RPBE's"}, "clean": {"rev-vdW-DF2": -2.78, "r²SCAN+rVV10": -3.46, "optB88-vdW": -2.74, "RPBE": 0.56}}, "rise_of_the_top_from_the_clean_face_eV": {"rev-vdW-DF2": 0.9, "r²SCAN+rVV10": 1.1, "optB88-vdW": 0.55, "RPBE": 0.82, "range": "0.55 eV, 65% of their mean size (0.55 eV without RPBE)", "signs": "agree"}, "rates": {"about": "By transition-state theory, at kT/h over the highest in free energy of the top and the two sides, with no tunnelling, diffusion or count of equivalent paths. Where two fragments meet, a constant is per site, and is to be multiplied by both coverages. The adsorbate's atoms vibrate harmonically on a rigid slab, with imaginary modes and those under 50 cm⁻¹ raised to that, which understates the entropy of what is loosely bound. They leave out the layer's own vibrations and the entropy of its arrangements. The products apart have no energy here, so no rise to them is counted.", "°C": [200, 300, 400], "forward": {"rev-vdW-DF2_zero_point_change_to_the_top_eV": -0.04, "rev-vdW-DF2_prefactor_over_the_top_at_300_°C_per_s": "1.3e+13", "log10_rate_constant_per_s": {"rev-vdW-DF2": [-3.1, -0.2, 1.8], "r²SCAN+rVV10": [-5.9, -2.5, -0.1], "optB88-vdW": [-2.5, 0.3, 2.2], "RPBE": [-1.5, 1.1, 3.0], "range": [4.4, 3.6, 3.1], "range_without_RPBE": [3.4, 2.8, 2.3]}}, "from_the_gas": {"about": "Of an ideal gas that is trapped at every collision, and then either leaves or takes this step, on 15 sites a nm².", "collisions_per_site_and_s_at_10_Pa": [4300.0, 3900.0, 3600.0], "log10_chance_per_collision": {"rev-vdW-DF2": [0.0, 0.0, 0.0], "r²SCAN+rVV10": [0.0, 0.0, 0.0], "optB88-vdW": [0.0, 0.0, 0.0], "RPBE": [-23.5, -21.1, -19.3], "range": [23.5, 21.1, 19.3], "range_without_RPBE": [0.0, 0.0, 0.0]}}}, "in_rev-vdW-DF2": {"apart": {"Ru(acac)2(CO)2*": "Ru to 1 Al; O to 2 Al; C to 1 Al (×4); O to 1 Al (×3)"}, "along_the_path": {"before": {"eV_against_the_top_on_the_structures_mesh": -0.85, "parting_Ru1–C30_Å": 1.83, "bonded": "Ru to 2 Al; O to 2 Al (×2); C to 1 Al (×2); O to 1 Al"}, "top": {"eV_against_the_top_on_the_structures_mesh": 0.0, "parting_Ru1–C30_Å": 2.62, "bonded": "Ru to 2 Al; O to 2 Al (×2); C to 1 Al (×2); O to 1 Al; C to 2 Al"}, "after": {"eV_against_the_top_on_the_structures_mesh": -0.62, "parting_Ru1–C30_Å": 4.19, "bonded": "Ru to 2 Al; O to 2 Al (×2); C to 1 Al (×2); O to 1 Al; C to 2 Al"}}, "at_the_top": {"bonds_to_the_slab_Å": {"Ru1–Al(l)": [2.49, 2.96], "O7–Al(l)": [1.9, 1.91], "C10–Al(l)": [2.2], "O15–Al(l)": [1.85, 2.06], "C20–Al(l)": [2.06], "O21–Al(l)": [1.85], "C30–Al(l)": [2.15, 2.54]}, "own_bonds_Å": {"C2–C6": 1.49, "C6–O7": 1.39, "C6–C8": 1.35, "C8–C10": 1.49, "C10–C11": 1.52, "Ru1–O15": 2.25, "C10–O15": 1.52, "C16–C20": 1.53, "Ru1–O21": 2.11, "C20–O21": 1.47, "C20–C22": 1.5, "C22–C24": 1.37, "C24–C25": 1.5, "Ru1–O29": 2.0, "C24–O29": 1.33, "C30–O31": 1.17, "Ru1–C32": 1.82, "C32–O33": 1.17}, "bader_charge_e": -4.83, "bader_charges_e": {"Ru1": 0.44, "C2": 0.03, "C6": 0.43, "O7": -1.47, "C8": -0.04, "C10": -0.17, "C11": 0.02, "O15": -1.33, "C16": 0.01, "C20": -0.13, "O21": -1.26, "C22": -0.1, "C24": 0.6, "C25": 0.03, "O29": -1.04, "C30": 0.44, "O31": -1.09, "C32": 0.84, "O33": -1.15}, "work_function_eV": {"the_layer_alone": 4.56, "with_it": 4.35}, "wavenumbers_cm-1": "136i 47 62 70 84 94 105 120 132 139 143 157 159 166 181 186 190 200 220 225 234 236 237 255 260 281 281 310 316 340 351 379 422 433 444 474 504 512 529 532 550 557 587 589 621 632 676 715 750 780 812 879 893 915 950 983 990 1003 1011 1012 1015 1048 1048 1125 1133 1167 1172 1283 1318 1333 1347 1351 1364 1404 1405 1409 1413 1418 1423 1424 1431 1538 1627 1789 1901 2872 2889 2892 2935 2940 2950 2976 2994 2996 3002 3032 3040 3042 3075", "structure_Å": "Ru1 0.00 0.00 4.32; C2 4.45 -1.55 5.24; H3 4.41 -0.48 5.51; H4 5.40 -1.72 4.70; H5 4.45 -2.15 6.15; C6 3.28 -1.90 4.38; O7 3.16 -1.16 3.21; C8 2.37 -2.86 4.66; H9 2.54 -3.43 5.57; C10 1.12 -3.18 3.93; C11 0.08 -3.70 4.91; H12 -0.90 -3.86 4.44; H13 0.41 -4.66 5.33; H14 -0.05 -2.98 5.74; O15 0.58 -1.92 3.28; C16 -3.88 -1.50 4.73; H17 -3.91 -2.47 4.20; H18 -4.92 -1.17 4.91; H19 -3.40 -1.66 5.71; C20 -3.10 -0.44 3.95; O21 -1.76 -1.00 3.74; C22 -3.13 0.81 4.77; H23 -4.12 1.29 4.78; C24 -2.24 1.26 5.70; C25 -2.59 2.35 6.67; H26 -2.41 2.00 7.69; H27 -3.64 2.66 6.57; H28 -1.94 3.23 6.51; O29 -1.00 0.81 5.86; C30 -0.48 2.53 3.86; O31 -0.14 3.17 4.78; C32 1.59 0.70 4.89; O33 2.58 1.18 5.28; Al(l) 0.27 0.93 2.03; Al(l) -1.12 -1.66 2.14; Al(l) 1.79 -1.53 1.94; Al(l) 4.17 -0.09 2.00; Al(l) 1.49 -4.39 2.12; Al(l) -3.64 0.09 2.03; Al(l) -1.33 3.21 2.00"}}, "notes": ["Ru(acac)2(CO)2* is bound differently on the clean face (Ru to 1 Ru; O to 1 Ru (×3); C to 1 Ru (×2); H to 1 Ru; C to 2 Ru), so the two faces' values are of unlike states.", "Ru(acac)2(CO)2* is taken as it lands from the gas, with no full bond from its Ru to the slab. A form with one may be much lower, and may be the one in which it lands on another face.", "The two faces' tops are bound in unlike ways, so their difference includes a change of path."], "doubts": ["Some of these results are doubtful; see the notes after them."], "notes_on_the_results": {"doubts": ["Ru(acac)2(CO)2* moves an atom of the slab or the layer by 1.32 Å, so it doesn't simply lie on the face as that was cut.", "The top moves an atom of the slab or the layer by 1.19 Å, so it doesn't simply lie on the face as that was cut."]}, "run_times": ["a search for a fragment's layers with the learned potential PET-MAD (131 atoms): 2,350 s on 16 vCPUs (Intel Xeon).", "anneals by molecular dynamics, and relaxations with a learned potential, and not DFT (121 atoms): 147 s on one shared H100.", "relaxations with a learned potential, and not DFT (121 atoms): 2 s on one shared H100.", "rev-vdW-DF2 relaxation of a slab in our DFT code, 5 runs (121 atoms): 115 to 303 s each on 16 vCPUs (AMD EPYC, Intel Xeon).", "rev-vdW-DF2 single point on a slab in our DFT code, with a search for lower electronic states, 2 runs (121 atoms): 125 to 1,157 s each on 16 vCPUs (AMD EPYC, Intel Xeon).", "a search for a fragment's poses with the learned potential PET-MAD (154 atoms): 2,696 s on 16 vCPUs (AMD EPYC).", "a search for a step's saddles with the learned potential PET-MAD, 2 runs (154 atoms): 3,507 to 13,144 s each on 16 vCPUs (AMD EPYC, Intel Xeon).", "rev-vdW-DF2 search for a saddle and its ends in our DFT code, with the learned potential PET-MAD choosing the steps, 2 runs (154 atoms): 4,932 to 6,042 s each on 16 vCPUs (Intel Xeon).", "a run of our DFT code that needed more memory, 2 runs (121 to 154 atoms): 330 to 422 s each on 16 vCPUs (AMD EPYC).", "rev-vdW-DF2 single point on a slab in our DFT code, with a search for lower electronic states, 2 runs (121 to 154 atoms): 595 to 817 s each on 32 vCPUs (AMD EPYC).", "r²SCAN+rVV10 single point on a slab in our DFT code, with a search for lower electronic states, 2 runs (121 to 154 atoms): 621 to 694 s each on 16 vCPUs (AMD EPYC, Intel Xeon).", "optB88-vdW single point on a slab in our DFT code, with a search for lower electronic states, 2 runs (121 to 154 atoms): 150 to 186 s each on 16 vCPUs (AMD EPYC).", "RPBE single point on a slab in our DFT code, with a search for lower electronic states, 2 runs (121 to 154 atoms): 103 to 218 s each on 16 vCPUs (AMD EPYC, Intel Xeon).", "rev-vdW-DF2 force constants of an adsorbate by finite differences in our DFT code, 6 runs (154 atoms): 1,409 to 3,536 s each on 16 vCPUs (AMD EPYC, Intel Xeon)."]}